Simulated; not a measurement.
{"formula": "Rb3Bi3SnS8", "space_group": "R-3m", "property": "electric field gradients and quadrupole couplings", "method": {"name": "r²SCAN+rVV10", "program": "dft", "known_error": "In our tests on 74 crystals, 83 quadrupole couplings of various elements lay typically 10% from the measured ones, and within 25% four times in five, though small ones can be far off."}, "notes": ["The gradients are for atoms at rest. Vzz is the tensor's principal value of largest size. A coupling is the size of eQVzz/h, for the isotope's tabulated quadrupole moment Q (Stone, IAEA, INDC(NDS)-0833, 2021, and for Bi arXiv:2503.19488). A site's number counts its element's sites in the structure's order. The gradients are calculated with harder PAW data than usual, which can change the gradients at elements other than Bi by about a tenth.", "Spin–orbit coupling is left out, which can move the gradients at and beside Bi and Sn. In our tests it moved some heavy elements' by next to nothing, and Bi's in Bi₂Se₃ by over half."], "caution": "Some of these results are doubtful; see the notes after them.", "values": {"sites": {"Rb": {"Vzz_1e21_V_per_m2": -6.79, "asymmetry": 0.19, "isotope": "87Rb", "quadrupole_coupling_size_MHz": 21.9, "highest_NQR_line_MHz": 11.0}, "Bi": {"Vzz_1e21_V_per_m2": 3.67, "asymmetry": 0.91, "Vzz_axis": "at 66° to its shortest bond (to S)", "isotope": "209Bi", "quadrupole_coupling_size_MHz": 37.5, "highest_NQR_line_MHz": 5.81}, "Sn": {"Vzz_1e21_V_per_m2": 1.36, "asymmetry": 0.0}, "S1": {"Vzz_1e21_V_per_m2": 0.183, "asymmetry": 0.0, "isotope": "33S", "quadrupole_coupling_size_MHz": 0.307, "highest_NQR_line_MHz": 0.153}, "S2": {"Vzz_1e21_V_per_m2": 6.2, "asymmetry": 0.17, "isotope": "33S", "quadrupole_coupling_size_MHz": 10.4, "highest_NQR_line_MHz": 5.22}}}, "structure": {"cell": {"a": 8.053, "c": 23.528}, "sites": [["Rb", "9d", 0.5, 0, 0.5], ["Bi", "9e", 0.5, 0, 0], ["Sn", "3a", 0, 0, 0], ["S", "6c", 0, 0, 0.2656], ["S", "18h", 0.1533, 0.8467, 0.063]], "relaxed_in": "r²SCAN+rVV10", "starting_structure": "a calculated one from the Alexandria database"}, "ground_state": {"method": "r²SCAN+rVV10", "program": "dft", "energy_above_hull_meV_per_atom": 16, "magnetic_order": "none"}, "notes_on_the_results": {"notes": ["By Löwdin's projections, Bi's p orbital along the axis of Vzz holds 0.71 electrons, and the two across it 0.71 each on average. These counts move charge from anions to cations, so they compare only between sites with like neighbours, and to about 0.03 electron. In our tests an imbalance of under 0.2 electron followed the gradient poorly.", "Where the asymmetry is near 1, Vzz's sign and axis say little.", "The remaining notes are on the crystal's structure and ground state.", "Spin–orbit coupling narrows the gap in r²SCAN+rVV10 little, if at all. In our tests on such compounds of Pb, Bi or Po, that gap was typically 20 to 30% narrower than HSE06's, which may itself be too wide."]}, "run_times": {"this_property": ["r²SCAN+rVV10 single point with electric field gradients (15 atoms, 108 k-points, 800 eV cutoff): 90 s on 4 vCPUs (Intel Xeon).", "r²SCAN+rVV10 single point (15 atoms, 108 k-points): 33 s on 4 vCPUs (Intel Xeon).", "Together these used 8.2 vCPU-minutes."]}}